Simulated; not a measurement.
{"formula": "K3Cd2OsO6", "space_group": "C2/m", "property": "Mössbauer parameters", "of": {"nucleus": "189Os"}, "method": {"name": "r²SCAN", "program": "dft", "known_error": "These runs use the DFT code's usual PAW data, as the ground state did."}, "notes": ["The parameters are for atoms at rest. Velocities are for the γ ray of 36.2 keV. The coupling is eQVzz, for the ground level's tabulated quadrupole moment Q of +860 mb (Stone, IAEA, INDC(NDS)-0833, 2021).", "The hyperfine field rests on the calculated magnetic order, leaves out its orbital and dipolar parts, which can be as large, and isn't given as a value. It has hardly been tested at this nucleus, and may be several times off.", "The isomer shift is against a source of ¹⁸⁹Ir, from the density at the nucleus by a straight line that is fitted to the measured shifts of 5 sites. So few sites, none of them in an alloy, make the known error itself unsure, and three of them are complex ions, which we calculated in salts of our own choice. We haven't compared this nucleus's calculated couplings with measured ones.", "Spin–orbit coupling is left out, which can move the gradients at and beside Os. In our tests it moved some heavy elements' by next to nothing, and Bi's in Bi₂Se₃ by over half.", "The gradients are those of the magnetic state, whose order, uneven filling of the orbitals or slight distortion can give a site a gradient or an asymmetry that the structure's symmetry forbids.", "The gradient at Os depends on how its open d shell is filled, which spin–orbit coupling, left out here, can change. In our tests on four salts of Fe with nearly degenerate d orbitals, the splittings were mostly 1.6 to 3 times too large.", "The remaining notes are on the crystal's structure and ground state.", "The magnetic orders were compared without spin–orbit coupling, which is strong on Os, and can change which is lowest.", "r²SCAN can choose the wrong magnetic order, or give one to a crystal that really has none."], "caution": "The crystal's structure or ground state is in some doubt; see the notes after the results.", "structure": {"cell": {"a": 5.805, "b": 10.032, "c": 6.262, "beta": 108.04}, "sites": [["K", "2a", 0, 0, 0], ["K", "4g", 0, 0.326, 0], ["Cd", "4h", 0, 0.1658, 0.5], ["Os", "2d", 0, 0.5, 0.5], ["O", "4i", 0.2764, 0, 0.6871], ["O", "8j", 0.2051, 0.3562, 0.6835]], "relaxed_in": "r²SCAN", "starting_structure": "a calculated one from the Alexandria database"}, "values": {"sites": {"Os": {"isomer_shift_mm_per_s": -0.12, "quadrupole_coupling_mm_per_s": 3.02, "Vzz_1e21_V_per_m2": 4.25, "asymmetry": 0.26, "Vzz_axis": "at 59° to its shortest bond (to O)", "contact_hyperfine_field_T": null}}}, "ground_state": {"method": "r²SCAN", "program": "dft", "energy_above_hull_meV_per_atom": 8, "magnetic_order": "antiferromagnetic"}, "notes_on_the_results": {"notes": ["At Os the calculation gives a contact hyperfine field of size 91.3 T.", "By Löwdin's projections in the DFT code, Os's d orbitals hold 5.68 electrons, and dxy + dx²−y² − (dxz + dyz)/2 − dz² is −0.05, with z along the axis of Vzz. These counts move charge from anions to cations, so they compare only between sites with like neighbours, and to about 0.03 electron. A positive imbalance makes Vzz more positive, but uneven p orbitals, which aren't counted, often outweigh it.", "The remaining notes are on the crystal's structure and ground state.", "A non-collinear magnetic order, of which none was calculated, is likely to be lower.", "Without a U, the gap in r²SCAN of a compound with moments on an open d shell can be several times too narrow."]}, "run_times": {"this_property": ["r²SCAN single point with electric field gradients (24 atoms, 120 k-points, spin-polarised): 42 s on 16 vCPUs (Intel Xeon).", "r²SCAN single point (24 atoms, 120 k-points, spin-polarised): 67 s on 16 vCPUs (Intel Xeon).", "Together these used 29 vCPU-minutes."]}}